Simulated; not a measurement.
{"formula": "Sc2TaNbGe2", "space_group": "P-4m2", "property": "orbital make-up of the electronic states", "method": {"name": "r²SCAN, with Löwdin's projections of the states", "program": "our DFT code", "known_error": "In our tests on 61 crystals, our DFT code and VASP agreed within 0.05 eV on a centre and 1 point on a share nine times in ten, but another choice of orbitals often changes a share by 10 to 60% of itself, and typically moves a centre by 0.1 eV, or by 0.3 for an early metal's d and 0.7 for a metal's p."}, "notes": ["Our DFT code projects the states on free atoms' orbitals, made orthogonal by Löwdin's method, and our own script averages over energy, so counts and shares are approximate.", "A shell's centre is the mean energy of the middle 80% of its filled states, over all its element's atoms, and its marks are the means around their 10% and 90% points. Its count includes its share of the bonds, so a formally empty shell has one too.", "Energies are from the Fermi level, and states are counted down to −17 eV. A shell may have gaps between its marks, so its centre is a mean and needn't be a level. Weight in a distant band can pull a mark far out, and the centre too.", "Densities of states are of both spins, and are converged to about 5%, except beside narrow peaks and in dips. Those at the Fermi level are averaged over about 0.1 eV, so beside a steep edge they take in its tail.", "The rest of the states lies in shells that aren't named, such as most elements' outer s, or in no orbital, as between the atoms. Most metals' empty p shells aren't projected on, so their neighbours' counts and shares take in part of that weight.", "The d shell of Sc is wide enough to take in part of the neighbours' states, so its weight in the filled states and at the Fermi level can be too high.", "These states are calculated without spin–orbit coupling, which would split Ta 5d.", "The remaining notes are on the crystal's structure and ground state.", "r²SCAN can give a metal moments that are too large, or that the real one lacks, and can choose the wrong order."], "structure": {"cell": {"a": 3.912, "c": 7.44}, "sites": [["Sc", "2g", 0, 0.5, 0.3524], ["Ta", "1a", 0, 0, 0], ["Nb", "1b", 0.5, 0.5, 0], ["Ge", "2g", 0, 0.5, 0.7369]], "relaxed_in": "r²SCAN", "starting_structure": "a calculated one from the Open Quantum Materials Database"}, "values": {"filled_shells": {"Sc 3d": {"electrons_per_atom": 1.8, "centre_eV": -1.77, "lower_mark_eV": -5.5, "upper_mark_eV": -0.3}, "Ta 5d": {"electrons_per_atom": 4.0, "centre_eV": -2.18, "lower_mark_eV": -5.2, "upper_mark_eV": -0.7}, "Nb 4d": {"electrons_per_atom": 4.4, "centre_eV": -2.2, "lower_mark_eV": -5.1, "upper_mark_eV": -0.7}, "Ge 4s": {"electrons_per_atom": 1.4, "centre_eV": -9.08, "lower_mark_eV": -9.8, "upper_mark_eV": -6.3}, "Ge 4p": {"electrons_per_atom": 3.3, "centre_eV": -2.87, "lower_mark_eV": -4.7, "upper_mark_eV": -1.2}}, "states_at_the_fermi_level_per_eV_per_atom": 0.43, "mean_states_per_eV_per_atom_in_ranges_from_the_fermi_level": {"−1.5 to 0 eV": 0.67, "−0.3 to 0 eV": 0.48, "0 to 0.3 eV": 0.52, "0 to 1.5 eV": 0.62}, "shares_at_the_fermi_level_percent": {"Sc 3d": 50, "Ta 5d": 19, "Nb 4d": 19, "Ge 4p": 5, "the rest": 6}, "states_at_the_fermi_level_per_eV_per_atom_of_its_element": {"Sc 3d": 0.65, "Ta 5d": 0.49, "Nb 4d": 0.49, "Ge 4s": 0.006, "Ge 4p": 0.072}}, "ground_state": {"method": "r²SCAN", "program": "our DFT code", "energy_above_hull_meV_per_atom": 0, "magnetic_order": "ferromagnetic"}, "notes_on_the_results": {"notes": ["Within 1.5 eV of the Fermi level the density of states, per eV and atom and averaged over about 0.1 eV, is highest (1.39) at the lower end of that range. Within 1.5 eV of the Fermi level it is lowest (0.40) at −0.65 eV."]}, "run_times": {"this_property": ["Our DFT code, r²SCAN single point with density of states (6 atoms, 405 k-points, 2,601-point k-mesh for the density of states, spin-polarised): 29 s on 16 vCPUs (AMD EPYC)."]}}